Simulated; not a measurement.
{"formula": "VNi2Al3", "space_group": "P4/mmm", "property": "electric field gradients and quadrupole couplings", "method": {"name": "r²SCAN", "program": "our DFT code", "known_error": "In our tests on 74 crystals, none a known magnet or with a U, 83 quadrupole couplings lay typically 10% from the measured ones, but small ones can be far off, and in four salts with nearly degenerate d orbitals Fe's Mössbauer splittings were mostly 1.6 to 3 times too large."}, "notes": ["The gradients are for atoms at rest. Vzz is the tensor's principal value of largest size. A coupling is the size of eQVzz/h, for the isotope's tabulated quadrupole moment Q (Stone, IAEA, INDC(NDS)-0833, 2021). A site's number counts its element's sites in the structure's order.", "The gradient at Ni is less sure than the known error says. In our repeats of gradients over 0.3 × 10²¹ V/m² that passed our other checks, our DFT code's and VASP's sizes differed by over a quarter at 17 of 48 sites of Ni and 12 of 44 of Ir, against 4% of all others.", "The gradients are those of the magnetic state, whose order, uneven filling of the orbitals or slight distortion can give a site a gradient or an asymmetry that the structure's symmetry forbids. Where it makes a site's atoms differ, the largest is given. An NQR line leaves out the hyperfine field of that order, which would split it."], "caution": "Some of these results are doubtful; see the notes after them.", "structure": {"cell": {"a": 2.797, "c": 9.739}, "sites": [["V", "1a", 0, 0, 0], ["Ni", "2g", 0, 0, 0.3482], ["Al", "1d", 0.5, 0.5, 0.5], ["Al", "2h", 0.5, 0.5, 0.1973]], "relaxed_in": "r²SCAN", "starting_structure": "a calculated one from the Alexandria database"}, "values": {"sites": {"V": {"Vzz_1e21_V_per_m2": 1.39, "asymmetry": 0.0, "isotope": "51V", "quadrupole_coupling_size_MHz": 1.75, "highest_NQR_line_MHz": 0.376}, "Ni": {"Vzz_1e21_V_per_m2": 1.55, "asymmetry": 0.0, "isotope": "61Ni", "quadrupole_coupling_size_MHz": 6.06, "highest_NQR_line_MHz": 3.03}, "Al1": {"Vzz_1e21_V_per_m2": 0.16, "asymmetry": 0.0, "Vzz_axis": "along c", "isotope": "27Al", "quadrupole_coupling_size_MHz": 0.577, "highest_NQR_line_MHz": 0.173}, "Al2": {"Vzz_1e21_V_per_m2": -0.79, "asymmetry": 0.0, "Vzz_axis": "along c", "isotope": "27Al", "quadrupole_coupling_size_MHz": 2.82, "highest_NQR_line_MHz": 0.845}}}, "ground_state": {"method": "r²SCAN", "program": "our DFT code", "energy_above_hull_meV_per_atom": 22, "magnetic_order": "antiferromagnetic"}, "notes_on_the_results": {"notes": ["By Löwdin's projections, Al1's p orbital along the axis of Vzz holds 0.83 electrons, and the two across it 0.82 each on average; Al2's p orbital along the axis of Vzz holds 0.89 electrons, and the two across it 0.80 each on average. These counts move charge from anions to cations, so they compare only between sites with like neighbours, and to about 0.03 electron. In our tests an imbalance of under 0.2 electron followed the gradient poorly.", "At V and Ni, a coarser mesh of k-points may change the gradient by up to a quarter, or by 0.04 × 10²¹ V/m² where it is small.", "The remaining notes are on the crystal's structure and ground state.", "Only some starts reach its moments, and DFT often gives such a metal moments that the real one lacks, so this one's may not be real."]}, "run_times": {"this_property": ["Our DFT code, r²SCAN single point with electric field gradients, 2 runs (12 atoms, spin-polarised): 14 s (588 k-points) and 21 s (1,280 k-points) on 16 vCPUs (AMD EPYC).", "Our DFT code, r²SCAN single point (12 atoms, 588 k-points, spin-polarised): 10 s on 16 vCPUs (AMD EPYC).", "Together these used 12 vCPU-minutes."]}}